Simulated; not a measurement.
{"formula": "TmAgSe2", "space_group": "P2_12_12_1", "property": "core-level binding energy in X-ray photoemission", "of": {"line": "Se 3d5/2"}, "method": {"name": "HSE06 without the valence electrons' spin–orbit coupling, with a core electron taken out of one atom in a supercell of 64 atoms, and the valence electrons relaxed (ΔSCF)", "program": "our DFT code", "known_error": "In our tests without moments, this calculation in HSE06 put 15 measured lines of elements past Ti too low by 0.4 to 2.8 eV, so only differences between one element's crystals should be set against measurements."}, "notes": ["The hole leaves the supercell charged. Our DFT code adds 0.23 eV for its periodic images, with the electrons' permittivity of 7.2 to 7.9 that it gives in r²SCAN.", "Counted from the valence band's top, an energy tells as much of that top as of the atom's charge, and a spectrum that is counted from the Fermi level would lie higher.", "The 4f electrons of Tm are held in the core, so the line is counted from a valence band's top that leaves out their levels, though those may be the real crystal's highest filled ones.", "The sites of Se are numbered as the structure lists them, and a value without a site is the mean over its atoms.", "The energies are the calculation's own, with no measured line to set their scale. In the supercell, our DFT code's search for a lower state of the electrons was off. Satellites, vibrations and surfaces are left out.", "The remaining notes are on the crystal's structure and ground state.", "Tm is calculated as trivalent, with its 4f electrons held in the core, so their moment and levels are left out. Its PAW file is pslibrary's, regenerated with an added f projector that was set by agreement with VASP.", "Tm's empty 4f level may really lie below the conduction band, and narrow the gap.", "r²SCAN puts Cu's and Ag's filled d levels too high, so such a compound's gap is typically 0.6 to 1.1 eV too narrow, and can close."], "structure": {"cell": {"a": 4.169, "b": 6.803, "c": 13.614}, "sites": [["Ag", "4a", 0.0122, 0.208, 0.3761], ["Tm", "4a", 0.2275, 0.7098, 0.3715], ["Se", "4a", 0.2271, 0.585, 0.7258], ["Se", "4a", 0.2324, 0.9846, 0.5276]], "relaxed_in": "r²SCAN", "starting_structure": "a calculated one from the Materials Project"}, "values": {"binding_energy_from_the_valence_band_top_eV": 52.71, "binding_energy_from_the_valence_band_top_by_site_eV": {"Se1": 52.74, "Se2": 52.68}, "counted_from": "the valence band's top"}, "ground_state": {"method": "r²SCAN", "program": "our DFT code", "energy_above_hull_meV_per_atom": 5, "magnetic_order_without_4f_moments": "none"}, "notes_on_the_results": {"notes": ["The same calculation in plain r²SCAN gives a mean of 53.99 eV. Part of that difference is the core's own, and alike in all of the element's crystals.", "The remaining notes are on the crystal's structure and ground state.", "The crystal lies 5 meV per atom above another structure of this formula, one built by analogy with a form of TmAgTe₂, in space group P-42_1m."]}, "run_times": {"this_property": ["Our DFT code, HSE06 single point (16 atoms, 32 k-points): 4.6 min on 16 vCPUs (AMD EPYC).", "Our DFT code, r²SCAN DFPT permittivity and Born charges with their ground state (16 atoms, 60 k-points, 960-point k-mesh for the field's response in a reduced basis): 9.0 min on 16 vCPUs (AMD EPYC).", "pydefect, image-charge correction: 2 s on 4 vCPUs (AMD EPYC).", "Our DFT code, HSE06 ΔSCF core-level binding energy from a ground state and a spin-polarised core-hole run, 2 runs (64 atoms, 8 k-points): 2.4 to 2.5 h each on 32 vCPUs (Intel Xeon).", "Our DFT code, r²SCAN single point (16 atoms, 32 k-points): 27 s on 4 vCPUs (AMD EPYC).", "Our DFT code, r²SCAN ΔSCF core-level binding energy from a ground state and a spin-polarised core-hole run, 2 runs (64 atoms, 8 k-points): 4.1 to 5.4 min each on 16 vCPUs (AMD EPYC).", "Together these used 162 vCPU-hours."]}}